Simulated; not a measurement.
{"title": "First ligand exchange, on hydroxylated β-Ga₂O₃(010), with 5.8 terminal OH and 5.8 bridging OH per nm²: Ga(NMe₂)₃ monomer binds at O–H and loses NMe₂ as HNMe₂", "sort": "first ligand exchange", "process": "Steps of this sort occur in a precursor's half-cycle of atomic layer deposition. These molecules and this surface are one of many combinations that were calculated for comparison, and need not be a working process.", "equation": "O–H* + Ga(NMe₂)₃ → O–Ga(NMe₂)₂* + HNMe₂", "notation": "A star marks what is bound to the surface. NMe₂ is dimethylamido. Ga(NMe₂)₃ arrives as a monomer. Such compounds can form dimers or chains, and the energies leave out what it takes to part those.", "surface": "hydroxylated β-Ga₂O₃(010), with 5.8 terminal OH and 5.8 bridging OH per nm²", "molecules": ["Ga(NMe₂)₃, tris(dimethylamido)gallium", "HNMe₂, dimethylamine"], "series": [{"series": "on several surfaces: Ga(NMe₂)₃ monomer binds at X–H and loses NMe₂ as HNMe₂", "what_changes": "the surface", "here": "hydroxylated β-Ga₂O₃(010), with 5.8 terminal OH and 5.8 bridging OH per nm²"}, {"series": "on hydroxylated β-Ga₂O₃(010), with 5.8 terminal OH and 5.8 bridging OH per nm²: GaL₃ binds at O–H and loses L as HL", "what_changes": "the ligand L", "here": "NMe₂ (monomer)"}, {"series": "on hydroxylated β-Ga₂O₃(010), with 5.8 terminal OH and 5.8 bridging OH per nm²: Ga(NMe₂)₃ monomer loses one NMe₂ after another, the first as it arrives from the gas", "what_changes": "the number of ligands already lost", "here": 0}], "method": {"slab": "The slab was cut from the bulk crystal, with 6 planes, of which the lowest 2 are held. Water was split on it, at places that were sought with the learned potential PET-MAD and ranked in r²SCAN+rVV10. Its back has the same ending, which is held too. The cell has r²SCAN+rVV10's own lattice constants. For this record DFT relaxed all but the 64 held atoms of the slab's 168 (Ga₄₈H₃₂O₈₈), in a periodic cell of 11.59 by 12.21 Å at 104° (1.37 nm²) that is 30 Å high.", "dft": "Plane-wave PAW DFT in our DFT code, with a cutoff of 540 eV (around which the plane waves fade out), the Γ point alone, Gaussian smearing of 0.01 eV and a dipole correction. Each gas is one molecule in a box, at the same cutoff. Structures were converged on r²SCAN+rVV10's own forces, to 0.03 eV/Å unless a doubt says otherwise, by our optimiser, in which a learned potential only chooses the next point. Each energy is then a single point with a search for lower electronic states, magnetic ones included. The values in HSE06-D3(BJ), rev-vdW-DF2, RPBE and ωB97M-V are such single points on r²SCAN+rVV10's structures, and not those methods' own minima or saddles. RPBE has no dispersion term, so can put a state that dispersion binds, as it does a large adsorbed molecule, far too high.", "search": "Paths were searched with the potential PET-MAD (PET-MAD-S 1.6, learned from r²SCAN without spin), with D3(BJ) added. From 32 choices of reacting atoms it relaxed 224 poses with the bonds half made, tried to climb from 33 of them to saddles, and drove the bonds from 20 other starts, and found 47 paths, repeats included. The choices were of these sorts: at an OH bonded to one Ga, with that group's own hydrogen; at an OH bonded to one Ga, with the proton of a neighbour, an OH bonded to one Ga; at an OH bonded to one Ga, with the proton of a neighbour, an OH bonded to two Ga; at an OH bonded to two Ga, with that group's own hydrogen, from a start that also touches an OH bonded to one Ga; at an OH bonded to one Ga, with that group's own hydrogen, from a start that also touches an OH bonded to two Ga. A second learned potential made 180 further searches for saddles and relaxed 200 poses of the adsorbed gas. 9 of the lowest paths were then tried in DFT. The record gives one that runs downhill from the gas if there is one, and otherwise the lowest, preferring those without side reactions. Each saddle has a negative curvature in DFT, and was followed down on both sides. A lower path, or another reaction altogether, may exist. Any barrier between the gas and the path's start wasn't searched for in DFT.", "zero_point_terms": "They are harmonic, from the vibrations of 23 atoms at and around the reacting bonds, with all the others held. Each is for r²SCAN+rVV10's own states, and needn't suit a method whose value is between others. None is given for a value whose free molecule isn't wholly among those atoms.", "warnings": "The optimiser's points go through the program's interface for dynamics, which can warn of a trajectory's energy whenever the search jumps to an unrelated structure. A real change of electronic state at a given structure shows against its single point, and is then listed as a doubt."}, "known_errors": ["This sort of step missed our check against measurements. Against 4 measured apparent activation energies, of silanes with silica's OH and of water with Al–CH₃, with zero-point terms added, r²SCAN+rVV10 was off by 0.27 eV on average (31% of their mean size), and too low in 2. On the same structures the error was 0.26 eV (30%) in HSE06-D3(BJ), 0.28 eV (33%) in rev-vdW-DF2, 0.48 eV (56%) in RPBE. Of 5 differences over 0.3 eV between those cases, r²SCAN+rVV10 had the right sign in 3, and was off by 0.45 eV (55%) on average. One reference was measured in supercritical CO₂, and one is our slope through two measured rates. No barrier of a metal precursor, or on a nitride, was checked. As a rough test of energies, one molecule's ligand exchanges in r²SCAN+rVV10 released this share of a whole cycle's measured heat, which includes the film's condensation: 72% for Al₂O₃.", "In 97 random steps of this kind, searched with one potential, a second search with twice the tries found a path more than 0.1 eV lower, or one with no barrier, in 16, where barriers averaged 0.9 eV. Three slower ones hadn't ended, and neither search can find a mechanism that wasn't among its routes.", "On our structures, mostly of non-metals, VASP's single points repeated 133 of r²SCAN+rVV10's barriers to 0.008 eV on average (1% of their mean size), and 159 reaction energies to 0.012 eV (1%). A finer k-mesh moved such values by under 0.01 eV on average (under 1%), and by 0.17 eV at most.", "Energies are electronic ones, extrapolated to no smearing, with no zero-point, thermal or entropy terms and no spin–orbit coupling. They hold for this slab and coverage, and the slab's size wasn't varied for this case."], "doubts": ["Some of these results are doubtful; see the notes after them."], "reacting_bonds": {"site_and_mechanism": "at an OH bonded to two Ga, with that group's own hydrogen, from a start that also touches an OH bonded to one Ga", "bonds_to_form": ["H150–N180", "Ga169–O138"], "bonds_to_break": ["O138–H150"], "pairs_that_the_search_drew_together": ["Ga169–O156"], "bonds_free_to_break_or_stay": ["Ga169–N180"]}, "outcome": "One saddle was found on the path.", "values": [{"quantity": "barrier, for a later part of the step", "definition": "The energy of the saddle less that of the path's start.", "eV": {"r²SCAN+rVV10": 0.31, "HSE06-D3(BJ)": 0.4, "rev-vdW-DF2": 0.37, "RPBE": 0.56, "ωB97M-V": 0.28}, "agreement": "The slab's 4 methods with dispersion span 0.12 eV, or 39% of r²SCAN+rVV10's value.", "zero_point_term_to_add_eV": {"r²SCAN+rVV10": -0.01}}, {"quantity": "saddle's energy from the gas, for a later part of the step", "definition": "The energy of the saddle less that of the reactants apart. It's negative where the saddle lies below the gas's level.", "eV": {"r²SCAN+rVV10": -1.7, "HSE06-D3(BJ)": -1.52, "rev-vdW-DF2": -1.32, "RPBE": 0.77, "ωB97M-V": -1.72}, "agreement": "The slab's 4 methods with dispersion agree on the sign, and span 0.40 eV, or 24% of r²SCAN+rVV10's value. RPBE, without dispersion, has the opposite sign to r²SCAN+rVV10."}, {"quantity": "reverse barrier, for a part of the step", "definition": "The energy of the saddle less that of the path's end.", "eV": {"r²SCAN+rVV10": 0.22, "HSE06-D3(BJ)": 0.18, "rev-vdW-DF2": 0.14, "RPBE": -0.05, "ωB97M-V": 0.19}, "agreement": "The slab's 4 methods with dispersion span 0.08 eV, or 36% of r²SCAN+rVV10's value. RPBE, without dispersion, has the opposite sign to r²SCAN+rVV10.", "zero_point_term_to_add_eV": {"r²SCAN+rVV10": 0.01}}, {"quantity": "largest rise", "definition": "Each method's own largest rise from one state to a later one, between the reactants and the products, among the states that it calculated. In r²SCAN+rVV10 it's from the path's start to the saddle.", "eV": {"r²SCAN+rVV10": 0.31, "HSE06-D3(BJ)": 0.4, "rev-vdW-DF2": 0.37, "RPBE": 0.82, "ωB97M-V": 0.28}, "agreement": "The slab's 4 methods with dispersion span 0.12 eV, or 39% of r²SCAN+rVV10's value.", "zero_point_term_to_add_eV": {"r²SCAN+rVV10": -0.01}}, {"quantity": "adsorption energy", "definition": "The energy of the adsorbed complex less that of the reactants apart. It's negative where the gas binds, before it reacts. Only places near the reacting sites were searched.", "eV": {"r²SCAN+rVV10": -1.96, "HSE06-D3(BJ)": -1.87, "rev-vdW-DF2": -1.62, "RPBE": 0.39, "ωB97M-V": -1.88}, "agreement": "The slab's 4 methods with dispersion agree on the sign, and span 0.34 eV, or 17% of r²SCAN+rVV10's value. RPBE, without dispersion, has the opposite sign to r²SCAN+rVV10."}, {"quantity": "reaction energy", "definition": "The energy of the products apart less that of the reactants apart. It's negative where the step releases energy. The surface after was relaxed from this path's end, and may not be in its lowest form.", "eV": {"r²SCAN+rVV10": -1.75, "HSE06-D3(BJ)": -1.71, "rev-vdW-DF2": -1.38, "RPBE": -0.11, "ωB97M-V": -1.74}, "agreement": "The slab's 4 methods with dispersion agree on the sign, and span 0.37 eV, or 21% of r²SCAN+rVV10's value. RPBE, without dispersion, has the same sign as r²SCAN+rVV10."}, {"quantity": "reaction energy to the lowest product found", "definition": "The same equation's energy, to the lowest product of a separate search over sites and conformers, which a learned potential proposed and DFT relaxed. No path to that product was calculated. This case's series take this value. Its route or site, before it relaxed: at an OH bonded to two Ga, with that group's own hydrogen, from a start that also touches an OH bonded to one Ga. In it O138 is bonded to Ga169, Ga118 and Ga126; O156 is bonded to H162, Ga169 and Ga128; Ga169 is bonded to O138, N180, O156 and N189.", "eV": {"r²SCAN+rVV10": -2.16, "HSE06-D3(BJ)": -2.04, "rev-vdW-DF2": -1.8, "RPBE": -0.32, "ωB97M-V": -2.1}, "agreement": "The slab's 4 methods with dispersion agree on the sign, and span 0.36 eV, or 17% of r²SCAN+rVV10's value. RPBE, without dispersion, has the same sign as r²SCAN+rVV10."}, {"quantity": "reaction energy before anything leaves", "definition": "The energy of the path's end less that of the reactants apart.", "eV": {"r²SCAN+rVV10": -1.92, "HSE06-D3(BJ)": -1.71, "rev-vdW-DF2": -1.46, "RPBE": 0.82, "ωB97M-V": -1.91}, "agreement": "The slab's 4 methods with dispersion agree on the sign, and span 0.46 eV, or 24% of r²SCAN+rVV10's value. RPBE, without dispersion, has the opposite sign to r²SCAN+rVV10."}, {"quantity": "desorption energy of what leaves", "definition": "The energy of the products apart less that of the path's end. It includes the surface's relaxation afterwards, and no barrier to it was searched for.", "eV": {"r²SCAN+rVV10": 0.18, "HSE06-D3(BJ)": -0.01, "rev-vdW-DF2": 0.08, "RPBE": -0.93, "ωB97M-V": 0.17}, "agreement": "The slab's 4 methods with dispersion lie on both sides of zero, and span 0.19 eV, or 106% of r²SCAN+rVV10's value. RPBE, without dispersion, has the opposite sign to r²SCAN+rVV10.", "zero_point_term_to_add_eV": {"r²SCAN+rVV10": -0.08}}], "notes": ["No rate is given, since the barrier or the vibrations that were calculated don't support one."], "states": {"about": "All of these are r²SCAN+rVV10's, unless a key names another method. An atom's number is its place in the cell, and a bonded neighbour is any atom within about 1.3 times the sum of the covalent radii, which at a saddle can be a mere contact. Energies count from the surface before the step, with any arriving gas far away. An imaginary wavenumber is from DFT's curvature along a direction that the optimiser's model gave, so its size is a lower limit. Stiff vibrations are the harmonic ones above 1300 cm⁻¹, of the atoms around the reacting bonds alone. A slab's gap and edges are those of the whole thin slab at its k-points, surface states and underside included, so they aren't the material's own. Where a molecule has no bound empty level, its LUMO is a state of its box. The dipole is the whole cell's, and is positive where its positive end is on top.", "in_order": [{"state": "the surface before the step", "is": "a minimum", "lengths_Å": {"O138–H150": 1.0}, "stiff_vibrations_per_cm": [2994, 3323, 3830, 3850], "bonded_neighbours_Å": {"O138": "H150 1.00, Ga118 1.88, Ga126 1.93", "H150": "O138 1.00", "O156": "H162 0.96, Ga128 1.86"}, "bader_charges_e": {"O138": -1.3, "H150": 0.65, "O156": -1.25}, "gap_eV": {"r²SCAN+rVV10": 3.46, "HSE06-D3(BJ)": 4.69}, "band_edges_from_the_vacuum_eV": {"r²SCAN+rVV10": {"highest_filled": -6.92, "lowest_empty": -3.46}, "HSE06-D3(BJ)": {"highest_filled": -7.78, "lowest_empty": -3.09}}, "dipole_e_Å": -0.04}, {"state": "the arriving gas", "is": "a molecule of GaC₆H₁₈N₃", "lengths_Å": {"Ga169–N180": 1.81}, "bonded_neighbours_Å": {"Ga169": "N180 1.81, N189 1.81, N171 1.81", "N180": "C179 1.44, C181 1.44, Ga169 1.81"}, "bader_charges_e": {"Ga169": 1.65, "N180": -1.28}, "homo_lumo_gap_eV": {"r²SCAN+rVV10": 4.29, "HSE06-D3(BJ)": 4.8}}, {"state": "the adsorbed complex", "is": "a minimum off the path, the lowest that was found with the gas whole, which may lie at another site", "energy_eV": -1.96, "lengths_Å": {"Ga169–N180": 1.97, "Ga169–O156": 1.91, "N180–Ga128": 2.21}, "bonded_neighbours_Å": {"Ga128": "O130 1.90, O136 1.94, O108 2.00, O156 2.04, O111 2.13, N180 2.21", "O156": "H162 0.99, Ga169 1.91, Ga128 2.04", "Ga169": "N189 1.85, N171 1.92, N180 1.97, O156 1.91", "N180": "C179 1.47, C181 1.47, Ga169 1.97, Ga128 2.21"}, "bader_charges_e": {"Ga128": 1.98, "O156": -1.33, "Ga169": 1.75, "N180": -1.21, "sum over the atoms from the gas": 0.14}, "gap_eV": {"r²SCAN+rVV10": 1.38, "HSE06-D3(BJ)": 2.4}, "dipole_e_Å": 0.14, "other_bonds_since_the_reactants": "Ga128–N180 formed"}, {"state": "the path's start", "is": "a minimum", "energy_eV": -2.01, "lengths_Å": {"H150–N180": 1.04, "Ga169–O138": 3.09, "O138–H150": 1.81, "Ga169–O156": 3.79, "Ga169–N180": 2.01}, "bonded_neighbours_Å": {"O138": "Ga118 1.80, Ga126 1.85", "H150": "N180 1.04", "O156": "H162 0.96, Ga128 1.85", "Ga169": "O154 1.82, N171 1.86, N189 1.97, N180 2.01", "N180": "H150 1.04, C181 1.47, C179 1.48, Ga169 2.01"}, "bader_charges_e": {"O138": -1.3, "H150": 0.47, "O156": -1.24, "Ga169": 1.79, "N180": -1.17, "sum over the atoms from the gas": 0.37}, "gap_eV": {"r²SCAN+rVV10": 1.65, "HSE06-D3(BJ)": 2.69}, "dipole_e_Å": 0.23, "other_bonds_since_the_reactants": "Ga126–N189 and O154–Ga169 formed, and Ga126–O154 parted"}, {"state": "the saddle", "is": "a saddle", "energy_eV": -1.7, "lengths_Å": {"H150–N180": 1.02, "Ga169–O138": 2.67, "O138–H150": 2.16, "Ga169–O156": 2.74, "Ga169–N180": 2.07}, "angles_deg": {"O138–H150–N180": 118, "Ga169–N180–H150": 102, "H150–O138–Ga169": 61, "N180–Ga169–O138": 71}, "imaginary_wavenumber_per_cm": 57, "bonded_neighbours_Å": {"O138": "Ga118 1.81, Ga126 1.85", "H150": "N180 1.02", "O156": "H162 0.96, Ga128 1.86", "Ga169": "O154 1.89, N171 1.89, N189 1.99, N180 2.07", "N180": "H150 1.02, C179 1.47, C181 1.48, Ga169 2.07"}, "bader_charges_e": {"O138": -1.3, "H150": 0.43, "O156": -1.24, "Ga169": 1.81, "N180": -1.12}, "gap_eV": {"r²SCAN+rVV10": 1.48, "HSE06-D3(BJ)": 2.53}, "dipole_e_Å": 0.25, "other_bonds_since_the_reactants": "Ga126–N189 and O154–Ga169 formed, and Ga126–O154 parted"}, {"state": "the path's end", "is": "a minimum", "energy_eV": -1.92, "lengths_Å": {"H150–N180": 1.02, "Ga169–O138": 2.24, "O138–H150": 2.51, "Ga169–O156": 2.05, "Ga169–N180": 2.18}, "bonded_neighbours_Å": {"O138": "Ga118 1.83, Ga126 1.88, Ga169 2.24", "H150": "N180 1.02", "O156": "H162 0.96, Ga128 1.92, Ga169 2.05", "Ga169": "N171 1.93, N189 2.06, N180 2.18, O156 2.05, O154 2.10, O138 2.24", "N180": "H150 1.02, C179 1.47, C181 1.47, Ga169 2.18"}, "bader_charges_e": {"O138": -1.31, "H150": 0.4, "O156": -1.25, "Ga169": 1.88, "N180": -1.09}, "gap_eV": {"r²SCAN+rVV10": 1.37, "HSE06-D3(BJ)": 2.41}, "dipole_e_Å": 0.28, "other_bonds_since_the_reactants": "Ga126–N189, H148–O154 and O154–Ga169 formed, and Ga126–O154 and O136–H148 parted"}, {"state": "the surface after the step", "is": "a minimum", "lengths_Å": {"Ga169–O138": 1.95, "Ga169–O156": 2.07}, "stiff_vibrations_per_cm": [1386, 2226, 3632, 3821], "bonded_neighbours_Å": {"O138": "Ga118 1.82, Ga126 1.92, Ga169 1.95", "O156": "H162 0.97, Ga128 1.88, Ga169 2.07", "Ga169": "N171 1.87, N189 2.08, O154 1.92, O138 1.95, O156 2.07"}, "bader_charges_e": {"O138": -1.32, "O156": -1.28, "Ga169": 1.88}, "gap_eV": {"r²SCAN+rVV10": 1.23, "HSE06-D3(BJ)": 2.24}, "band_edges_from_the_vacuum_eV": {"r²SCAN+rVV10": {"highest_filled": -4.62, "lowest_empty": -3.4}, "HSE06-D3(BJ)": {"highest_filled": -5.27, "lowest_empty": -3.03}}, "dipole_e_Å": -0.01, "other_bonds_since_the_reactants": "Ga126–N189 and O154–Ga169 formed, and Ga126–O154 parted"}, {"state": "the leaving gas", "is": "a molecule of C₂H₇N", "lengths_Å": {"H150–N180": 1.01}, "bonded_neighbours_Å": {"H150": "N180 1.01", "N180": "H150 1.01, C179 1.45, C181 1.45"}, "bader_charges_e": {"H150": 0.34, "N180": -1.03}, "homo_lumo_gap_eV": {"r²SCAN+rVV10": 5.15, "HSE06-D3(BJ)": 5.61}}]}, "structures": {"about": "Positions in Å of the reacting groups and the atoms that hold them, with the vacuum along +z. The slab is periodic in its plane, so two bonded atoms may be printed a cell apart. The minima and saddles are r²SCAN+rVV10's.", "the path's start": "Ga118 8.66 6.92 14.26; Ga126 8.81 4.08 15.65; Ga128 11.56 7.86 15.55; O138 8.66 5.92 15.76; H150 8.29 6.97 17.20; O154 11.13 5.58 18.12; O156 11.99 7.92 17.35; H162 12.16 8.83 17.58; Ga169 9.41 5.50 18.72; C170 10.56 5.08 21.28; N171 9.33 5.38 20.57; C172 8.18 4.93 21.33; H173 10.67 4.00 21.51; H174 11.43 5.38 20.70; H175 10.59 5.61 22.24; H176 7.25 5.16 20.81; H177 8.14 5.42 22.31; H178 8.19 3.84 21.52; C179 9.01 8.35 18.61; N180 8.31 7.10 18.23; C181 6.94 7.12 18.77; H182 8.40 9.22 18.35; H183 9.97 8.40 18.11; H184 9.17 8.33 19.69; H185 6.40 8.00 18.42; H186 6.40 6.23 18.47; H187 7.00 7.16 19.86; C188 7.37 3.62 18.05; N189 8.78 3.93 17.72; C190 9.60 2.85 18.32; H191 7.13 2.61 17.70; H192 6.70 4.33 17.56; H193 7.19 3.65 19.13; H194 10.64 2.95 18.01; H195 9.21 1.88 18.04; H196 9.56 2.91 19.41", "the saddle": "Ga118 8.65 6.88 14.28; Ga126 8.85 4.04 15.63; Ga128 11.34 7.87 15.56; O138 8.75 5.89 15.78; H150 7.31 6.45 17.29; O154 11.21 5.28 17.85; O156 10.78 7.85 17.33; H162 10.83 8.74 17.69; Ga169 9.44 5.69 18.36; C170 10.92 6.62 20.62; N171 9.65 6.07 20.20; C172 9.17 5.12 21.19; H173 11.72 5.86 20.72; H174 11.27 7.37 19.91; H175 10.83 7.11 21.60; H176 8.23 4.67 20.88; H177 8.99 5.62 22.15; H178 9.88 4.30 21.38; C179 7.89 8.21 18.14; N180 7.67 6.76 18.20; C181 6.70 6.48 19.28; H182 6.93 8.74 18.07; H183 8.51 8.44 17.28; H184 8.40 8.52 19.06; H185 5.78 7.03 19.08; H186 6.48 5.42 19.35; H187 7.15 6.81 20.22; C188 7.45 3.52 18.03; N189 8.83 3.92 17.71; C190 9.70 2.90 18.33; H191 7.26 2.52 17.63; H192 6.73 4.21 17.59; H193 7.28 3.48 19.11; H194 10.72 3.00 17.98; H195 9.32 1.90 18.12; H196 9.71 3.02 19.42", "the path's end": "Ga118 8.64 6.89 14.28; Ga126 8.87 4.03 15.62; Ga128 11.31 7.83 15.50; O138 8.79 5.91 15.81; H150 6.96 6.47 17.43; O154 11.38 5.16 17.70; O156 10.35 7.67 17.16; H162 10.31 8.46 17.71; Ga169 9.47 5.99 17.94; C170 11.14 7.02 20.13; N171 9.87 6.43 19.78; C172 9.50 5.48 20.80; H173 11.95 6.27 20.28; H174 11.48 7.73 19.37; H175 11.07 7.57 21.08; H176 8.59 4.94 20.55; H177 9.33 5.98 21.77; H178 10.29 4.72 20.99; C179 7.59 8.29 18.08; N180 7.48 6.83 18.23; C181 6.72 6.57 19.46; H182 6.61 8.77 18.17; H183 8.02 8.52 17.11; H184 8.24 8.67 18.87; H185 5.76 7.08 19.42; H186 6.55 5.50 19.60; H187 7.30 6.94 20.30; C188 7.48 3.71 18.00; N189 8.87 4.04 17.65; C190 9.70 3.01 18.32; H191 7.25 2.70 17.65; H192 6.78 4.41 17.56; H193 7.35 3.70 19.09; H194 10.72 3.04 17.95; H195 9.26 2.03 18.16; H196 9.72 3.19 19.40"}, "notes_on_the_results": {"doubts": ["At the path's start O138–H150 parted already. No saddle was located for that, and one may lie higher.", "By the path's end, O136–H148 parted too. The equation doesn't show that, and the energies include it.", "In the surface after the step the gas's fragment has pulled O154 away from the atoms that held it. The equation doesn't show that, and the energies include it."]}, "run_times": ["search for the step's paths with the learned potential PET-MAD and D3(BJ) (196 atoms): 7,164 s on 16 vCPUs (AMD EPYC).", "first guesses at the step's saddles with the learned potential PET-MAD and D3(BJ) (196 atoms): 688 s on 16 vCPUs (Intel Xeon).", "searches for saddles and their ends with a learned potential, and not DFT, 3 runs (196 atoms): 39 to 208 s each on one shared H100.", "turning groups about their bonds, with no energies: 4 s on 4 vCPUs (AMD EPYC).", "relaxations with a learned potential, and not DFT, 2 runs (186 to 196 atoms): 53 to 72 s each on one shared H100.", "checks of the proposed structures with the learned potential PET-MAD and D3(BJ), 2 runs (196 atoms): 74 to 789 s each on 8 vCPUs (AMD EPYC).", "r²SCAN+rVV10 relaxation in our DFT code, with the learned potential PET-MAD choosing the steps, 11 runs (168 to 196 atoms): 45 to 790 s each on 16 vCPUs (AMD EPYC, Intel Xeon).", "r²SCAN+rVV10 single point in our DFT code, with a search for lower electronic states, 14 runs (168 to 196 atoms): 86 to 305 s each on 16 vCPUs (AMD EPYC, AMD EPYC 9755, Intel Xeon).", "r²SCAN+rVV10 relaxation of a molecule in our DFT code, with the learned potential PET-MAD choosing the steps (28 atoms): 26 s on 16 vCPUs (AMD EPYC).", "r²SCAN+rVV10 single point of a molecule in our DFT code, with a search for lower electronic states (28 atoms): 31 s on 16 vCPUs (AMD EPYC).", "r²SCAN+rVV10 search for saddles and their ends in our DFT code, with the learned potential PET-MAD choosing the steps (196 atoms): 3,591 s on 16 vCPUs (AMD EPYC).", "search for the lowest product with the learned potential PET-MAD and D3(BJ) (196 atoms): 990 s on 16 vCPUs (AMD EPYC).", "relaxations with the learned potential PET-MAD and D3(BJ) (186 atoms): 297 s on 16 vCPUs (Intel Xeon).", "r²SCAN+rVV10 relaxation of a molecule in our DFT code, with the learned potential PET-MAD choosing the steps, 2 runs (10 atoms): 21 to 53 s each on 8 vCPUs (AMD EPYC, Intel Xeon).", "r²SCAN+rVV10 single point of a molecule in our DFT code, with a search for lower electronic states, 2 runs (10 atoms): 19 to 29 s each on 8 vCPUs (AMD EPYC, AMD EPYC 9755).", "rev-vdW-DF2 single point in our DFT code, with a search for lower electronic states, 3 runs (168 to 196 atoms): 69 to 118 s each on 16 vCPUs (AMD EPYC, Intel Xeon).", "RPBE single point in our DFT code, with a search for lower electronic states, 3 runs (168 to 196 atoms): 55 to 156 s each on 16 vCPUs (AMD EPYC, Intel Xeon).", "HSE06-D3(BJ) single point in our DFT code, with a search for lower electronic states, 2 runs (186 to 196 atoms): 19 to 32 s each on one H100.", "ωB97M-V single point in our DFT code, with a search for lower electronic states, 2 runs (186 to 196 atoms): 42 to 46 s each on one H100.", "rev-vdW-DF2 single point of a molecule in our DFT code, with a search for lower electronic states (28 atoms): 20 s on 16 vCPUs (AMD EPYC).", "RPBE single point of a molecule in our DFT code, with a search for lower electronic states (28 atoms): 12 s on 16 vCPUs (AMD EPYC).", "HSE06-D3(BJ) single point of a molecule in our DFT code, with a search for lower electronic states (28 atoms): 14 s on one H200.", "ωB97M-V single point of a molecule in our DFT code, with a search for lower electronic states (28 atoms): 24 s on one H200.", "rev-vdW-DF2 single point of a molecule in our DFT code, with a search for lower electronic states (10 atoms): 15 s on 8 vCPUs (AMD EPYC).", "RPBE single point of a molecule in our DFT code, with a search for lower electronic states (10 atoms): 8 s on 8 vCPUs (AMD EPYC).", "HSE06-D3(BJ) single point of a molecule in our DFT code, with a search for lower electronic states (10 atoms): 19 s on 8 vCPUs (AMD EPYC).", "ωB97M-V single point of a molecule in our DFT code, with a search for lower electronic states (10 atoms): 45 s on 8 vCPUs (AMD EPYC).", "HSE06-D3(BJ) single point in our DFT code, with a search for lower electronic states (168 atoms): 19 s on one H200.", "ωB97M-V single point in our DFT code, with a search for lower electronic states (168 atoms): 32 s on one H200.", "rev-vdW-DF2 single points on 4 structures in our DFT code, with a search for lower electronic states (196 atoms): 1,357 s on 16 vCPUs (Intel Xeon).", "RPBE single points on 4 structures in our DFT code, with a search for lower electronic states (196 atoms): 231 s on 16 vCPUs (Intel Xeon).", "HSE06-D3(BJ) single points on 4 structures in our DFT code, with a search for lower electronic states (196 atoms): 72 s on one H100.", "ωB97M-V single points on 4 structures in our DFT code, with a search for lower electronic states (196 atoms): 174 s on one H100.", "r²SCAN+rVV10 force constants by finite differences in our DFT code, 7 runs (28 to 196 atoms): 876 to 3,111 s each on 16 vCPUs (AMD EPYC, Intel Xeon).", "r²SCAN+rVV10 force constants by finite differences in our DFT code (10 atoms): 179 s on 8 vCPUs (AMD EPYC)."]}